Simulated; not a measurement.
{"formula": "K2Mg5Sn3", "space_group": "I4/mmm", "property": "Seebeck coefficient against doping and temperature", "of": {"carriers": "electrons"}, "method": {"name": "Boltzmann equation at a constant relaxation time, on HSE06's bands with spin–orbit coupling, as our own script fitted them to its levels and r²SCAN's", "program": "The DFT code and BoltzTraP2 26.3.1", "known_error": "In our tests on five undoped semimetals at 300 K, it had the wrong sign in two, and missed the measured coefficients by 8 to 79 μV/K, while it gave another, Fe₂VAl, a false gap of about 1 eV. In later tests with the DFT code on ScAs and WSi₂, whose bands overlap by over 1 eV, it had the right signs, and missed their small coefficients by up to 7 μV/K. Our only test on a doped crystal whose bands overlap by over 0.1 eV in r²SCAN was Cu₃SbSe₄, which is really a semiconductor, and there it missed measured coefficients by up to 370 μV/K. Our checks add no k-points between the lines that a note describes, so a value can occasionally be off by several times what they show, above all where many bands cross near an edge, as in a supercell."}, "notes": ["Each mass is that of one parabolic band with as many electrons and the same conductivity or Seebeck coefficient. Those are of the electrons alone, and count the undoped crystal's own among them.", "While one sign of carrier conducts, the coefficient depends on how the relaxation time changes with energy, and not on its length. The second set of values has scattering in proportion to the density of states, which in doped crystals missed measurements by more, nearly always falling short, and sometimes had the wrong sign. Among undoped semimetals it had the measured sign in CoSi, NbP, NbAs, TaAs and ScAs, but on r²SCAN's bands not in Fe₂VAl.", "Doping only moves the Fermi level in the static crystal's bands, which is crude at 10²¹ per cm³. Phonon drag and polarons are left out, and whether the crystal can be so doped or so heated isn't calculated."], "caution": "Some of these results are doubtful; see the notes after them.", "values": {"net_doping_per_cm3": [1e+18, 1e+19, 1e+20, 1e+21], "seebeck_coefficient_microvolt_per_K": {"300 K": [18, 16, -8, -43], "600 K": [-22, -23, -36, -71], "900 K": [-45, -46, -55, -87]}, "seebeck_coefficient_with_scattering_by_density_of_states_microvolt_per_K": {"300 K": [-27, -27, -28, -63], "600 K": [-71, -72, -83, -76], "900 K": [-90, -90, -96, -81]}, "seebeck_coefficient_by_axis_microvolt_per_K": {"a": {"300 K": [16, 14, -10, -43], "600 K": [-23, -25, -38, -71], "900 K": [-46, -47, -56, -85]}, "c": {"300 K": [80, 78, 55, null], "600 K": [54, 54, 49, null], "900 K": [3, 2, -9, -187]}}, "conductivity_over_relaxation_time_1e18_per_ohm_m_s": {"300 K": [19, 19, 19, 60], "600 K": [27, 27, 28, 63], "900 K": [37, 37, 38, 70]}, "conductivity_over_relaxation_time_by_axis_1e18_per_ohm_m_s": {"a": {"300 K": [27, 27, 27, 89], "600 K": [40, 40, 41, 94], "900 K": [54, 54, 56, 100]}, "c": {"300 K": [1.6, 1.6, 1.4, null], "600 K": [2.0, 2.0, 1.9, null], "900 K": [2.3, 2.3, 2.3, 3.4]}}, "undoped_seebeck_coefficient_microvolt_per_K": {"300 K": 18, "600 K": -21, "900 K": -45}, "undoped_seebeck_coefficient_with_scattering_by_density_of_states_microvolt_per_K": {"300 K": -27, "600 K": -71, "900 K": -89}, "undoped_seebeck_coefficient_by_axis_microvolt_per_K": {"a": {"300 K": 16, "600 K": -23, "900 K": -46}, "c": {"300 K": 80, "600 K": 54, "900 K": 3}}, "undoped_conductivity_over_relaxation_time_1e18_per_ohm_m_s": {"300 K": 19, "600 K": 27, "900 K": 37}, "undoped_conductivity_over_relaxation_time_by_axis_1e18_per_ohm_m_s": {"a": {"300 K": 27, "600 K": 40, "900 K": 54}, "c": {"300 K": 1.6, "600 K": 2.0, "900 K": 2.3}}, "undoped_carriers_of_each_sign_per_cm3": {"300 K": 1.3e+20, "600 K": 2.6e+20, "900 K": 3.8e+20}, "fermi_level_above_the_conduction_band_bottom_eV": {"300 K": [0.09, 0.09, 0.1, 0.26], "600 K": [0.1, 0.1, 0.11, 0.27], "900 K": [0.11, 0.11, 0.12, 0.28]}, "conductivity_mass_in_electron_masses": {"300 K": [0.34, 0.34, 0.37, 0.47], "600 K": [0.44, 0.44, 0.45, 0.45], "900 K": [0.45, 0.45, 0.45, 0.44]}, "seebeck_mass_in_electron_masses": {"300 K": [0.95, 0.95, 1.0, 1.4], "600 K": [1.3, 1.3, 1.3, 1.3], "900 K": [1.3, 1.3, 1.3, 1.2]}, "highest_power_factor_over_relaxation_time_1e10_W_per_m_K2_s": {"300 K": 16, "600 K": 32, "900 K": 53}, "doping_at_that_power_factor_per_cm3": {"300 K": 7e+20, "600 K": 9e+20, "900 K": 1e+21}, "seebeck_coefficient_at_that_power_factor_microvolt_per_K": {"300 K": -62, "600 K": -76, "900 K": -87}, "overlap_of_these_bands_eV": 0.11}, "structure": {"cell": {"a": 4.965, "c": 23.402}, "sites": [["K", "4e", 0, 0, 0.3012], ["Mg", "2a", 0, 0, 0], ["Mg", "8g", 0, 0.5, 0.0798], ["Sn", "2b", 0, 0, 0.5], ["Sn", "4e", 0, 0, 0.1411]], "relaxed_in": "r²SCAN", "starting_structure": "a calculated one from the Materials Project"}, "ground_state": {"method": "r²SCAN", "program": "dft", "energy_above_hull_meV_per_atom": 0, "magnetic_order": "none"}, "notes_on_the_results": {"notes": ["The bands are r²SCAN's, corrected by a fit to HSE06's own levels at 36 k-points. Near the edges the fit misses a point that is left out of it by about 8 meV, on average.", "The bands have an overlap of 0.11 eV, against an overlap of 0.14 eV in r²SCAN with spin–orbit coupling. A narrow gap or an overlap can change much with the method, and these results with it.", "Within 0.3 eV of their bottom, the conduction bands have minima at the zone-boundary point k = (0, 0, 1) (one valley), at Γ (one valley, 0.02 eV higher), at a point near k = (0.22, 0, 0.06) (4 valleys, 0.06 eV higher) and at a point near k = (0.06, 0.04, 0.51) (4 valleys, 0.19 eV higher). Here k is in the reciprocal axes of the conventional cell. Valleys with a barrier of under 15 meV between them count as one. Where two bands cross, the interpolation can make the crossing look like a valley.", "The sums count the calculated bands' states within 1.2 eV of the band edges, with BoltzTraP2's limit on the Fermi function's argument (fd._FD_XMAX) set to 60. For the second set, our script finds the mean squared velocity at each energy in bins of 0.005 meV, on up to eight randomly shifted k-meshes.", "BoltzTraP2 interpolated the bands from 1,149 k-points that symmetry leaves distinct, and misses further points near the edges by about 1 meV. The crystal's lattice planes lie up to 11.7 Å apart, so each k-point near a band edge was put on a line of 16 across the zone, at right angles to those planes. As a check, the sums were repeated with lines of half as many, and with a Fourier series that is smoother from one line to the next, and on a coarser mesh of the interpolated bands, each time with other random shifts. That changes the given tables of Seebeck coefficients and conductivities by 2% or less, with a coefficient's size taken as at least 86 μV/K and at most 500. The values along an axis are null wherever it conducts under 2% as well as the best, since the fit's errors of a few meV can exceed the bands' own dispersion along it.", "If the real crystal has a gap, even HSE06 may leave it too narrow or closed, since the structure was relaxed without one, which can move the bonds that set it.", "The undoped crystal's own electrons and holes change the coefficient by 10 μV/K or more up to 10²⁰ per cm³ at 300 K, up to 10²⁰ at 600 K and up to 10²¹ at 900 K, and the second set's often at heavier doping and lower temperature too. Those values, of which some even have their sign reversed, hang on the overlap, and on giving electrons and holes the same relaxation time.", "The undoped values hang on the overlap, and the coefficient above all on the assumption that electrons and holes have the same relaxation time. At 300 K the two sets disagree even in its sign, so the bands alone don't settle it.", "The values without an axis are for grains of all orientations side by side. It can conduct under 5% as well along c as it does at best, so the coefficient there is of little use, and a few carriers of the other sign can set it.", "The highest power factor is sought among the dopings of 10¹⁷ to 10²¹ per cm³ that give the coefficient the carriers' own sign, and leave the Fermi level within 0.5 eV of the overlap. At 900 K it is still rising at one of those limits. At 300, 600 and 900 K its coefficient is under 100 μV/K in size, so the carriers' own conduction of heat would leave a poor thermoelectric."]}, "run_times": {"this_property": ["r²SCAN+SOC single point with band energies, 9 runs (10 atoms, 243 k-points): from 12 s (bands at 1 k-point) to 39 s (bands at 130 k-points) on 16 vCPUs (AMD EPYC), summing to 3.9 min.", "Gaussian-process model of a hybrid's correction to the bands, 3 runs: 2 to 3 s each on 4 vCPUs (AMD EPYC), summing to 8 s.", "HSE06+SOC single point with band energies, 2 runs (10 atoms, 25 k-points, light settings): 76 s (bands at 12 k-points) and 83 s (bands at 18 k-points) on 16 vCPUs (AMD EPYC).", "r²SCAN+SOC single point with band energies, 5 runs (10 atoms, 243 k-points): from 46 s (bands at 117 k-points) to 1.8 min (bands at 116 k-points) on 16 vCPUs (Intel Xeon), summing to 6.5 min.", "BoltzTraP2, band interpolation and Boltzmann transport, 4 runs (10 atoms, 7 bands): from 24 s to 44 s (both of those: 1,149 irreducible k-points) on 4 vCPUs, summing to 2.0 min.", "BoltzTraP2, band interpolation and search for valleys (10 atoms, 7 bands, 573 irreducible k-points): 12 s on 4 vCPUs (Intel Xeon).", "Together these used 3.7 vCPU-hours."]}}